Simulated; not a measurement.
{"formula": "Y2Ag3In", "space_group": "Fmmm", "property": "orbital make-up of the electronic states", "method": {"name": "r²SCAN, with Löwdin's projections of the states", "program": "our DFT code", "known_error": "In our tests on 61 crystals, our DFT code and VASP agreed within 0.05 eV on a centre and 1 point on a share nine times in ten, but another choice of orbitals often changes a share by 10 to 60% of itself, and typically moves a centre by 0.1 eV, or by 0.3 for an early metal's d and 0.7 for a metal's p."}, "notes": ["Our DFT code projects the states on free atoms' orbitals, made orthogonal by Löwdin's method, and our own script averages over energy, so counts and shares are approximate.", "A shell's centre is the mean energy of the middle 80% of its filled states, over all its element's atoms, and its marks are the means around their 10% and 90% points. Its count includes its share of the bonds, so a formally empty shell has one too.", "Energies are from the Fermi level, and states are counted down to −12 eV, or −17 for Y 4d, In 5s and In 5p. A shell may have gaps between its marks, so its centre is a mean and needn't be a level. Weight in a distant band can pull a mark far out, and the centre too.", "Densities of states are of both spins, and are converged to about 5%, except beside narrow peaks and in dips. Those at the Fermi level are averaged over about 0.1 eV, so beside a steep edge they take in its tail.", "The rest of the states lies in shells that aren't named, such as most elements' outer s, or in no orbital, as between the atoms. Most metals' empty p shells aren't projected on, so their neighbours' counts and shares take in part of that weight.", "The d shell of Y is wide enough to take in part of the neighbours' states, so its weight in the filled states and at the Fermi level can be too high.", "These states are calculated without spin–orbit coupling, which would split In 5p."], "structure": {"cell": {"a": 6.821, "b": 9.564, "c": 16.644}, "sites": [["Y", "8f", 0.25, 0.25, 0.25], ["Y", "8g", 0.244, 0, 0], ["Ag", "8i", 0, 0, 0.1668], ["Ag", "16m", 0, 0.2492, 0.0828], ["In", "8i", 0, 0, 0.3343]], "relaxed_in": "r²SCAN", "starting_structure": "a calculated one from the Alexandria database"}, "values": {"filled_shells": {"Y 4d": {"electrons_per_atom": 2.1, "centre_eV": -1.99, "lower_mark_eV": -5.6, "upper_mark_eV": -0.2}, "Ag 4d": {"electrons_per_atom": 9.8, "centre_eV": -4.97, "lower_mark_eV": -5.7, "upper_mark_eV": -4.1}, "In 5s": {"electrons_per_atom": 1.3, "centre_eV": -5.89, "lower_mark_eV": -7.3, "upper_mark_eV": -2.2}, "In 5p": {"electrons_per_atom": 2.7, "centre_eV": -2.13, "lower_mark_eV": -5.1, "upper_mark_eV": -0.3}}, "states_at_the_fermi_level_per_eV_per_atom": 0.61, "mean_states_per_eV_per_atom_in_ranges_from_the_fermi_level": {"−1.5 to 0 eV": 0.53, "−0.3 to 0 eV": 0.68, "0 to 0.3 eV": 0.54, "0 to 1.5 eV": 0.61}, "shares_at_the_fermi_level_percent": {"Y 4d": 51, "In 5p": 20, "Ag 4d": 4, "In 5s": 1, "the rest": 24}, "states_at_the_fermi_level_per_eV_per_atom_of_its_element": {"Y 4d": 0.93, "Ag 4d": 0.05, "In 5s": 0.038, "In 5p": 0.72}}, "ground_state": {"method": "r²SCAN", "program": "our DFT code", "energy_above_hull_meV_per_atom": 58, "magnetic_order": "none"}, "notes_on_the_results": {"notes": ["Within 1.5 eV of the Fermi level the density of states, per eV and atom and averaged over about 0.1 eV, is highest (0.73) at +0.55 eV. It stays above half of that from −1.48 to +1.43 eV. Within 1.5 eV of the Fermi level it is lowest (0.34) at the upper end of that range."]}, "run_times": {"this_property": ["Our DFT code, r²SCAN single point with density of states (12 atoms, 7×7×7 k-mesh, 13×13×13 k-mesh for the density of states): 58 s on 16 vCPUs (AMD EPYC)."]}}